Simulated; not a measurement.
{"formula": "CaYZnIn", "space_group": "P4mm", "property": "orbital make-up of the electronic states", "method": {"name": "r²SCAN, with Löwdin's projections of the states", "program": "our DFT code", "known_error": "In our tests on 61 crystals, our DFT code and VASP agreed within 0.05 eV on a centre and 1 point on a share nine times in ten, but another choice of orbitals often changes a share by 10 to 60% of itself, and typically moves a centre by 0.1 eV, or by 0.3 for an early metal's d and 0.7 for a metal's p."}, "notes": ["Our DFT code projects the states on free atoms' orbitals, made orthogonal by Löwdin's method, and our own script averages over energy, so counts and shares are approximate.", "A shell's centre is the mean energy of the middle 80% of its filled states, over all its element's atoms, and its marks are the means around their 10% and 90% points. Its count includes its share of the bonds, so a formally empty shell has one too.", "In our tests against measurement (in arXiv:1505.05245 and arXiv:2007.11150), r²SCAN put the d states of Zn and Cd 1.6 to 3.2 eV too high.", "Energies are from the Fermi level, and states are counted down to −17 eV. A shell may have gaps between its marks, so its centre is a mean and needn't be a level. Weight in a distant band can pull a mark far out, and the centre too.", "Densities of states are of both spins, and are converged to about 5%, except beside narrow peaks and in dips. Those at the Fermi level are averaged over about 0.1 eV, so beside a steep edge they take in its tail.", "The rest of the states lies in shells that aren't named, such as most elements' outer s, or in no orbital, as between the atoms. Most metals' empty p shells aren't projected on, so their neighbours' counts and shares take in part of that weight.", "The empty d shell of Ca is projected on for the shares, and not for the counts.", "The d shells of Ca and Y are wide enough to take in part of the neighbours' states, so their weight in the filled states and at the Fermi level can be too high.", "These states are calculated without spin–orbit coupling, which would split In 5p."], "caution": "The crystal's structure or ground state is in some doubt; see the notes after the results.", "values": {"filled_shells": {"Y 4d": {"electrons_per_atom": 2.4, "centre_eV": -1.79, "lower_mark_eV": -5.0, "upper_mark_eV": -0.3}, "Zn 3d": {"electrons_per_atom": 10.0, "centre_eV": -7.24, "lower_mark_eV": -7.3, "upper_mark_eV": -7.2}, "In 5s": {"electrons_per_atom": 1.4, "centre_eV": -5.43, "lower_mark_eV": -7.1, "upper_mark_eV": -2.4}, "In 5p": {"electrons_per_atom": 2.7, "centre_eV": -1.75, "lower_mark_eV": -4.7, "upper_mark_eV": -0.5}}, "states_at_the_fermi_level_per_eV_per_atom": 0.42, "mean_states_per_eV_per_atom_in_ranges_from_the_fermi_level": {"−1.5 to 0 eV": 0.64, "−0.3 to 0 eV": 0.49, "0 to 0.3 eV": 0.48, "0 to 1.5 eV": 0.53}, "shares_at_the_fermi_level_percent": {"Y 4d": 41, "In 5p": 20, "Ca 3d": 20, "In 5s": 2, "the rest": 17}, "states_at_the_fermi_level_per_eV_per_atom_of_its_element": {"Ca 3d": 0.34, "Y 4d": 0.69, "Zn 3d": 0.007, "In 5s": 0.032, "In 5p": 0.34}}, "structure": {"cell": {"a": 3.661, "c": 7.578}, "sites": [["Ca", "1a", 0, 0, 0], ["Y", "1a", 0, 0, 0.4647], ["Zn", "1b", 0.5, 0.5, 0.2472], ["In", "1b", 0.5, 0.5, 0.7267]], "relaxed_in": "r²SCAN", "starting_structure": "a calculated one from the Alexandria database"}, "ground_state": {"method": "r²SCAN", "program": "our DFT code", "energy_above_hull_meV_per_atom": 40, "magnetic_order": "ferromagnetic", "kind_of_order_is_decided_in_this_method": false}, "notes_on_the_results": {"notes": ["Within 1.5 eV of the Fermi level the density of states, per eV and atom and averaged over about 0.1 eV, is highest (0.91) at the upper end of that range. Within 1.5 eV of the Fermi level it is lowest (0.31) at +1.00 eV.", "The remaining notes are on the crystal's structure and ground state.", "The magnetic order is undecided, since a rougher run with opposed spins, which are slight within the atomic spheres, ended near or below parallel spins and wasn't followed up. DFT often gives a metal weak moments that the real one lacks, so this one's may not be real."]}, "run_times": {"this_property": ["Our DFT code, r²SCAN single point with density of states, 8 runs (4 atoms, 2,916-point k-mesh for the density of states, spin-polarised): from 28 s to 65 s (both of those: 500 k-points) on 16 vCPUs (AMD EPYC), summing to 6.6 min.", "Of these, the runs added for the analysis of the shells (methods run: r²SCAN) used 53 vCPU-minutes.", "Of these, the runs added for the analysis of the Fermi level (methods run: r²SCAN) used 53 vCPU-minutes.", "A calculation may also rest on runs that weren't added for it."]}}